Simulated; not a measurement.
{"formula": "Au3SbS3", "space_group": "P2_1/c", "property": "electric field gradients and quadrupole couplings", "method": {"name": "r²SCAN+rVV10", "program": "dft", "known_error": "These runs use's own PAW data, which differ from the ground state's."}, "notes": ["The gradients are for atoms at rest. Vzz is the tensor's principal value of largest size. A coupling is the size of eQVzz/h, for the isotope's tabulated quadrupole moment Q (Stone, IAEA, INDC(NDS)-0833, 2021). A site's number counts its element's sites in the structure's order.", "Spin–orbit coupling is left out, which can move the gradients at and beside Au and Sb. In our tests it moved some heavy elements' by next to nothing, and Bi's in Bi₂Se₃ by over half.", "The remaining notes are on the crystal's structure and ground state.", "Without spin–orbit coupling, a narrow gap in r²SCAN+rVV10 of a compound of Sb, Te, Hg or Tl can be too wide as well as too narrow.", "With spin–orbit coupling a gap in r²SCAN+rVV10 is usually too narrow, so it needn't be nearer the real one than the gap without."], "caution": "The crystal's structure or ground state is in some doubt; see the notes after the results.", "structure": {"cell": {"a": 6.326, "b": 15.026, "c": 6.969, "beta": 112.1}, "sites": [["Au", "4e", -0.0153, 0.248, 0.3635], ["Au", "4e", 0.05, 0.5894, 0.9045], ["Au", "4e", 0.459, 0.2271, 0.8759], ["Sb", "4e", 0.2827, 0.0329, 0.1637], ["S", "4e", 0.0421, 0.6477, 0.3988], ["S", "4e", 0.3325, 0.08, 0.8256], ["S", "4e", 0.4419, 0.6239, 0.0617]], "relaxed_in": "r²SCAN+rVV10", "starting_structure": "a guess, made by putting other elements into another crystal's structure, and relaxing or resizing it with learned potentials"}, "values": {"sites": {"Au1": {"Vzz_1e21_V_per_m2": -40.5, "asymmetry": 0.25, "Vzz_axis": "towards a neighbouring S", "isotope": "197Au", "quadrupole_coupling_size_MHz": 536, "highest_NQR_line_MHz": 271}, "Au2": {"Vzz_1e21_V_per_m2": -34.7, "asymmetry": 0.08, "Vzz_axis": "towards a neighbouring S", "isotope": "197Au", "quadrupole_coupling_size_MHz": 459, "highest_NQR_line_MHz": 229}, "Au3": {"Vzz_1e21_V_per_m2": -41.8, "asymmetry": 0.28, "Vzz_axis": "towards a neighbouring S", "isotope": "197Au", "quadrupole_coupling_size_MHz": 553, "highest_NQR_line_MHz": 280}, "Sb": {"Vzz_1e21_V_per_m2": -18.4, "asymmetry": 0.09, "isotope": "121Sb", "quadrupole_coupling_size_MHz": 241, "highest_NQR_line_MHz": 72.2}, "S1": {"Vzz_1e21_V_per_m2": -8.23, "asymmetry": 0.68, "isotope": "33S", "quadrupole_coupling_size_MHz": 13.8, "highest_NQR_line_MHz": 7.42}, "S2": {"Vzz_1e21_V_per_m2": -6.11, "asymmetry": 0.34, "isotope": "33S", "quadrupole_coupling_size_MHz": 10.3, "highest_NQR_line_MHz": 5.22}, "S3": {"Vzz_1e21_V_per_m2": -13.7, "asymmetry": 0.46, "isotope": "33S", "quadrupole_coupling_size_MHz": 23.0, "highest_NQR_line_MHz": 11.9}}}, "ground_state": {"method": "r²SCAN+rVV10", "program": "dft", "energy_above_hull_meV_per_atom": 40, "magnetic_order": "none"}, "notes_on_the_results": {"notes": ["By Löwdin's projections in the DFT code, Au1's d orbitals hold 9.67 electrons, and dxy + dx²−y² − (dxz + dyz)/2 − dz² is +0.22, with z along the axis of Vzz; Au2's d orbitals hold 9.67 electrons, and dxy + dx²−y² − (dxz + dyz)/2 − dz² is +0.21, with z along the axis of Vzz; Au3's d orbitals hold 9.69 electrons, and dxy + dx²−y² − (dxz + dyz)/2 − dz² is +0.22, with z along the axis of Vzz. These counts move charge from anions to cations, so they compare only between sites with like neighbours, and to about 0.03 electron. A positive imbalance makes Vzz more positive, but uneven p orbitals, which aren't counted, often outweigh it.", "The gradient at Au1, Au2 and Au3 is less sure than the known error says. Those of linear gold(I) were 11 to 38% too small, and those of square-planar gold(III) up to 1.9 mm/s off, most of all where the measured one is near zero.", "The remaining notes are on the crystal's structure and ground state.", "The crystal's strongest bonds, judged by their lengths, formed layers before its relaxation, and now form a three-dimensional network.", "Another structure of this formula, one built by analogy with a form of Ag₃SbS₃, in space group R3c, lies 40 meV per atom below the crystal.", "The ground state's band edges weren't searched for again with spin–orbit coupling, so its gap with that may be too wide."]}, "run_times": {"this_property": ["r²SCAN+rVV10 single point with electric field gradients (28 atoms, 72 k-points): 70 s on 4 vCPUs (Intel Xeon).", "r²SCAN+rVV10 single point (28 atoms, 72 k-points): 49 s on 16 vCPUs (Intel Xeon).", "Together these used 18 vCPU-minutes."]}}